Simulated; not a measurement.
{"formula": "MgP2O6", "space_group": "C2/c", "property": "surface energy and band edges", "of": {"face": "(1 1 0)", "termination": "O, with MgO at 0.35 Å beneath it as cut"}, "method": {"name": "r²SCAN on a slab, with HSE06 for the band edges that are marked so", "program": "dft", "known_error": "In our tests on ten faces, ionisation energies were on average 0.4 eV off in HSE06 and 0.8 in r²SCAN, and up to 1.1 and 1.7 too low (MgO), and seven faces' affinities 0.3 and 0.4 eV off on average, and up to 0.9 and 1.2; the surface energy is untested."}, "notes": ["The band edges are the crystal's own, and leave out the face's states in the gap.", "The cut breaks 12.6 Mg–O (2.06 to 2.14 Å) bonds per nm², for the two new faces together.", "The slab is bare and stoichiometric. A learned potential (PET-OMat) chose its cut and starting positions, from which r²SCAN relaxed it, with its middle held. A reconstruction may have been missed.", "The remaining notes are on the crystal's structure and ground state.", "A crystal with this formula and space group has been made, but this one began from another, predicted structure, and needn't have the same arrangement of atoms.", "The gap in r²SCAN is typically 20 to 30% too narrow, by our tests."], "caution": "Some of these results are doubtful; see the notes after them.", "values": {"surface_energy_J_per_m2": 0.63, "ionisation_energy_eV": 7.86, "electron_affinity_eV": 1.16, "ionisation_energy_hse06_eV": 8.74, "electron_affinity_hse06_eV": 0.84, "gap_at_face_eV": 6.35, "empty_surface_states_below_conduction_bottom_eV": 0.35, "tensile_surface_stress_averaged_over_directions_N_per_m": 1.8, "outer_atoms_move_out_from_slab_middle_A": {"O": 0.13}}, "structure": {"cell": {"a": 9.676, "b": 8.828, "c": 4.993, "beta": 107.94}, "sites": [["Mg", "4e", 0, 0.11, 0.25], ["P", "8f", 0.2122, 0.4101, 0.2403], ["O", "8f", 0.1256, 0.0713, 0.6591], ["O", "8f", 0.1483, 0.2564, 0.1985], ["O", "8f", 0.1464, 0.4978, 0.4548]], "relaxed_in": "r²SCAN", "starting_structure": "a calculated one from the Alexandria database", "slab": {"atoms": 54, "thickness_A": 19.1, "surface_cell": {"a": 4.99, "b": 6.55, "gamma": 76.8}}}, "ground_state": {"method": "r²SCAN", "program": "dft", "energy_above_hull_meV_per_atom": 0, "magnetic_order": "none"}, "notes_on_the_results": {"notes": ["The gap is wider than any in our tests, so the band edges may be off by more than in those.", "Another cut of this face gives 0.72 J/m²."]}, "run_times": {"this_property": ["The learned potential PET-OMat, first guess at the structure, which DFT may not use (18 atoms): 8 s on 4 vCPUs (AMD EPYC).", "The learned potential PET-OMat, screening and relaxations of candidate slabs, 3 runs (at most 128 atoms): from 2.4 min (1 face) to 10 min (13 faces) on 16 vCPUs (AMD EPYC), summing to 15 min.", "r²SCAN relaxation in a fixed cell, 8 runs (cell with vacuum): from 11 s (36 atoms, 12 k-points, 6 steps) to 64 s (54 atoms, 12 k-points, 7 steps) on 16 vCPUs, summing to 3.9 min.", "r²SCAN single point, 9 runs (cell with vacuum): from 9 s (54 atoms, 6 k-points) to 28 s (54 atoms, 20 k-points) on 16 vCPUs, summing to 2.6 min.", "r²SCAN single point, 6 runs: from 9 s (18 atoms, 80 k-points) to 27 s (54 atoms, 6 k-points, cell with vacuum) on 4 vCPUs (AMD EPYC), summing to 92 s.", "r²SCAN single point with band energies, 4 runs (cell with vacuum): from 39 s (54 atoms, 20 k-points, bands at 29 k-points) to 64 s (90 atoms, 15 k-points, bands at 22 k-points) on 16 vCPUs (AMD EPYC), summing to 3.5 min.", "r²SCAN single point with band energies, 2 runs (18 atoms, bands at 1 k-point): 6 s (30 k-points) and 8 s (45 k-points) on 4 vCPUs (AMD EPYC).", "HSE06 single point with band energies (18 atoms, 30 k-points, bands at 2 k-points): 8 s on 16 vCPUs (AMD EPYC).", "HSE06 single point, 4 runs (6 k-points, cell with vacuum): from 21 s (36 atoms) to 55 s (54 atoms) on 16 vCPUs (AMD EPYC), summing to 2.5 min.", "Together these used 7.5 vCPU-hours.", "These runs were for 4 cuts of its faces together."]}}